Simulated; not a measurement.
{"formula": "C16H12CdN10O6", "space_group": "P-1", "property": "band gap", "method": {"name": "HSE06, without phonons or spin–orbit coupling, but for the values that name the coupling", "program": "dft", "known_error": "In our tests on 150 semiconductors to which it gave 1 to 4 eV, HSE06 missed the measured gap by 0.3 eV on average, and was up to about 1 eV too narrow in ionic ones."}, "notes": ["Coordinates of k are in the reciprocal axes of the conventional cell."], "caution": "The crystal's structure or ground state is in some doubt; see the notes after the results.", "values": {"band_gap_eV": 3.1, "gap_type": "indirect", "valence_top_at": "zone-boundary point k = (0.5, 0.5, 0)", "conduction_bottom_at": "Γ", "least_direct_gap_eV": 3.16, "least_direct_gap_at": "Γ", "band_gap_with_spin_orbit_eV": 3.1}, "structure": {"cell": {"a": 7.627, "b": 7.358, "c": 9.392, "alpha": 81.18, "beta": 66.37, "gamma": 80.09}, "sites": [["Cd", "1a", 0, 0, 0], ["C", "2i", 0.1793, 0.8366, 0.4277], ["C", "2i", 0.2336, 0.4165, 0.7424], ["C", "2i", 0.2289, 0.2614, 0.0746], ["C", "2i", 0.3753, 0.5254, 0.7142], ["C", "2i", 0.3801, 0.7406, 0.3645], ["C", "2i", 0.4494, 0.7739, 0.9683], ["C", "2i", 0.4698, 0.1586, 0.6642], ["C", "2i", 0.4333, 0.5535, 0.3361], ["O", "2i", 0.1496, 0.1302, 0.7456], ["O", "2i", 0.1395, 0.5081, 0.3429], ["O", "2i", 0.3273, 0.2674, 0.3838], ["N", "2i", 0.0728, 0.2254, 0.1053], ["N", "2i", 0.2824, 0.2339, 0.7186], ["N", "2i", 0.2962, 0.8444, 0.9776], ["N", "2i", 0.2892, 0.4353, 0.3567], ["N", "2i", 0.3908, 0.3224, 0.0371], ["H", "2i", 0.0814, 0.4647, 0.7848], ["H", "2i", 0.0851, 0.7529, 0.5259], ["H", "2i", 0.1165, 0.8602, 0.3394], ["H", "2i", 0.1803, 0.9687, 0.4656], ["H", "2i", 0.3347, 0.6699, 0.736], ["H", "2i", 0.4917, 0.0136, 0.6462]], "relaxed_in": "r²SCAN+rVV10", "starting_structure": "a measured one from the Crystallography Open Database"}, "ground_state": {"method": "r²SCAN+rVV10", "program": "dft", "energy_above_hull_meV_per_atom": 473, "band_gap_eV": 2.23, "magnetic_order": "none"}, "notes_on_the_results": {"notes": ["Spin–orbit coupling doesn't change the gap in r²SCAN on this structure, and so is taken not to change HSE06's.", "The remaining notes are on the crystal's structure and ground state.", "The crystal's relaxation moved far from the starting structure.", "Its volume ends 8% smaller than in the measured structure from which it began. The calculation leaves out thermal and zero-point expansion."]}, "run_times": {"this_property": ["HSE06 single point with band energies (45 atoms, 3×3×3 k-mesh, bands at 8 k-points): 35 s on 32 vCPUs (AMD EPYC).", "r²SCAN single point, 2 runs (45 atoms): 8 s (3×3×3 k-mesh) and 19 s (96 k-points) on 16 vCPUs (AMD EPYC).", "r²SCAN single point with band energies, 3 runs (45 atoms, 3×3×3 k-mesh): from 15 s (bands at 15 k-points) to 24 s (bands at 107 k-points) on 16 vCPUs (AMD EPYC), summing to 58 s.", "r²SCAN+SOC single point with band energies (45 atoms, 3×3×3 k-mesh, with a search for the band edges over many further k-points): 24 s on 16 vCPUs (AMD EPYC).", "Together these used 48 vCPU-minutes.", "Of these, the runs added for a study of the band edges with spin–orbit coupling (methods run: r²SCAN, r²SCAN+SOC) used 29 vCPU-minutes.", "A calculation may also rest on runs that weren't added for it."]}}